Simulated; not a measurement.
{"formula": "La4GeTeS2", "space_group": "P2/m", "property": "optical response and colour of a metal", "method": {"name": "r²SCAN+rVV10", "program": "dft", "known_error": "In our tests on 21 metals, its reflectance near 633 nm missed the measured one by 4 percentage points in the median, but by 19 to 28 in copper, TiN and AuAl₂, and in an earlier test by 38 in VN."}, "notes": ["The spectrum is that of independent particles, without local fields or spin–orbit coupling. The free electrons' damping isn't calculated, but taken as 0.1 eV. The transitions between bands are smeared by 0.1 eV, and their lifetimes, which would smooth peaks and dips, are left out.", "A reflectance is a flat surface's at normal incidence, and the colour is that of its mirror reflection in daylight. They and ε are means over polarisations. The film is free-standing and has that mean ε, and the sunlight is AM1.5G. The sphere is far smaller than the wavelength, and a value for a range is a mean over photon energy.", "r²SCAN+rVV10 misplaces the f levels of La, so the transitions from or to them are unreliable.", "The lowest plasmon is taken as the first energy at which ε₁ rises through zero with an ε₂ under 2, or under 5 if that zero is sharp. The strongest peak of energy loss can lie far higher. Over 8 eV ε₁ often grazes zero, so the plasmon can be many eV wide, and another zero could have counted. Its energy hasn't been tested against measurement."], "structure": {"cell": {"a": 7.419, "b": 4.331, "c": 7.585, "beta": 109.36}, "sites": [["La", "2m", 0.2686, 0, 0.7708], ["La", "2n", 0.2577, 0.5, 0.2403], ["Ge", "1a", 0, 0, 0], ["Te", "1f", 0, 0.5, 0.5], ["S", "1e", 0.5, 0.5, 0], ["S", "1g", 0.5, 0, 0.5]], "relaxed_in": "r²SCAN+rVV10", "starting_structure": "a calculated one from the Alexandria database"}, "values": {"unscreened_plasma_energy_of_free_electrons_eV": 3.31, "least_unscreened_plasma_energy_over_polarisations_eV": 2.95, "polarisation_of_plasmon_and_onset": "in the direction in which the crystal conducts best", "lowest_plasmon_eV": 11.08, "interband_onset_eV": null, "reflectance_percent": {"450 nm": 27, "550 nm": 26, "633 nm": 29, "650 nm": 30}, "permittivity_at_633_nm": {"ε1": 2.5, "ε2": 6.2}, "interband_ε2": {"0.5 eV": 20, "0.75 eV": 9.5, "1 eV": 6.2, "1.25 eV": 6.2, "1.5 eV": 7.4, "2 eV": 5.8, "3 eV": 5.8, "5 eV": 7.7}, "colour_CIELAB": {"L*": 58, "a*": 2, "b*": -1, "C*": 2}, "sunlight_absorbed_by_an_opaque_piece_percent": 62, "daylight_through_a_10_nm_film_percent": 56, "width_of_hyperbolic_range_eV": 0.0, "absorption_of_a_small_sphere_in_water_um2_per_um3": {"400 to 700 nm": 18, "700 to 1350 nm": 14}, "mean_interband_ε2_from_800_to_2500_nm": 8.8}, "ground_state": {"method": "r²SCAN+rVV10", "program": "dft", "energy_above_hull_meV_per_atom": 46, "magnetic_order": "none"}, "notes_on_the_results": {"notes": ["The free electrons' plasma energy is 3.31 eV (3.7 at 5° from a, 3.3 along b and 2.9 nearly perpendicular to the ab plane). The plasmon is given for light polarised in the direction in which the crystal conducts best. That polarisation's ε₁ first rises through zero at 1.22 eV, but with an ε₂ of 5.5 that is too damped to count as a plasmon. The lowest zero that is sharp, or has little loss, is the plasmon at 11.08 eV.", "Up to 8 eV, the mean ε₂ of the transitions between bands has a local peak of 8.3 at 5.3 eV. For light polarised in the direction in which the crystal conducts best, the ε₂ of the transitions between bands is already over 1 at 0.3 eV, the lowest energy that is looked at, so no onset is given. A clear window, in which it stays under 1 just above the plasmon, is looked for only where the plasmon lies under 5 eV.", "At 633 nm, depending on the polarisation, the reflectance runs from 27 to 30%, a contrast of 3 points.", "Between 0.5 and 5 eV, a small sphere of it in water absorbs with its most prominent peak at 1.11 eV, where its cross-section for each volume is 18 μm² per μm³ and ε is −2.5 + 4.9i for the polarisation that absorbs most. By 5 eV that cross-section has risen further, to 36. The sphere's plasmon needs ε₁ near −3.5 and a small ε₂.", "From 6.47 eV to 6.94 eV, ε₁ is negative for one polarisation and positive for another, and that is the widest of several such stretches. But to count as hyperbolic it has to be larger in size than ε₂ in both, and no such range is 0.05 eV wide. Within that stretch it comes nearest at 6.81 eV, where ε is −0.66 + 6.8i along b and 0.71 + 7.2i at 31° from c."]}, "run_times": {"this_property": ["r²SCAN+rVV10 single point with independent-particle optics (8 atoms, 250 k-points, 155 bands, k·p interpolation between the k-points): 49 s on 16 vCPUs (AMD EPYC)."]}}